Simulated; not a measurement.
{"formula": "Ti5Si3", "space_group": "P6_3/mcm", "property": "phonon spectrum", "method": {"name": "harmonic phonons by finite displacements in r²SCAN", "program": "The DFT code for the forces and phonopy 4.13 for the interpolation, with our own scripts for the force constants and sums", "known_error": "In our tests on crystals that r²SCAN makes metals without moments, the entropy at 298 K was typically 2% from the measured one and at worst 13% too low (13 crystals), the highest optical frequency at Γ, without any longitudinal shift, typically 4% and at worst 14% (14), and the zone's boundary wasn't tested."}, "notes": ["The force constants are from frozen waves at 4 distinct wavevectors, on a superlattice that is at least 10 Å across.", "The electrons are smeared by 0.15 eV, which weakens any anomaly that comes from the Fermi surface.", "The sums over the modes are given whether or not the crystal survives to each temperature, and leave out anharmonicity, thermal expansion and the electrons' part.", "The k-points can move a metal's low modes far: in our tests a denser mesh raised one by half in one metal, and made a large imaginary one real in another.", "An instability that the Fermi surface causes between the calculated wavevectors could be missed, as could a weak one to a uniform strain.", "The Debye temperature is that of a Debye spectrum with the same mean frequency, and can lie far from the usual one, which rests on the sound waves.", "The dispersion's lines are in the reciprocal axes of the conventional cell, and run from Γ up to the wave that doubles the primitive cell. A point with * is interpolated, which is least sure for the lowest branches, and can make a real mode imaginary."], "structure": {"cell": {"a": 7.446, "c": 5.109}, "sites": [["Ti", "4d", "1/3", "2/3", 0], ["Ti", "6g", 0.2505, 0, 0.25], ["Si", "6g", 0.608, 0, 0.25]], "relaxed_in": "r²SCAN", "starting_structure": "a measured one from the Crystallography Open Database"}, "values": {"has_imaginary_modes": false, "highest_frequency_cm-1": 451, "optical_frequencies_at_gamma_cm-1": [104, 104, 170, 170, 179, 179, 182, 192, 204, 208, 208, 214, 214, 226, 231, 231, 235, 238, 253, 253, 254, 256, 256, 275, 275, 292, 310, 310, 313, 343, 345, 348, 348, 355, 380, 380, 381, 381, 398, 402, 402, 407, 407, 410, 451], "frequencies_at_zone_boundary_cm-1": {"M": [100, 102, 107, 135, 136, 140, 158, 162, 169, 175, 176, 188, 189, 201, 222, 224, 225, 225, 226, 229, 231, 244, 245, 254, 266, 269, 271, 284, 300, 305, 314, 326, 334, 345, 346, 350, 352, 361, 364, 374, 376, 387, 390, 411, 413, 425, 436, 436], "A": [141, 141, 141, 141, 186, 186, 186, 186, 186, 186, 189, 189, 199, 199, 199, 199, 220, 220, 220, 220, 222, 222, 247, 247, 269, 269, 269, 269, 291, 291, 305, 305, 311, 311, 311, 311, 354, 354, 384, 384, 384, 384, 406, 406, 406, 406, 428, 428], "L": [145, 145, 146, 146, 169, 169, 182, 182, 190, 190, 194, 194, 196, 196, 207, 207, 210, 210, 214, 214, 243, 243, 244, 244, 267, 267, 269, 269, 284, 284, 308, 308, 311, 311, 319, 319, 353, 353, 374, 374, 375, 375, 409, 409, 418, 418, 418, 418]}, "dispersion_cm-1": {"(ζ, 0, 0)": {"ζ = 0": [0, 0, 0, 104, 104, 170, 170, 179, 179, 182, 192, 204, 208, 208, 214, 214, 226, 231, 231, 235, 238, 253, 253, 253, 256, 256, 275, 275, 292, 310, 310, 313, 343, 345, 348, 348, 355, 380, 380, 381, 381, 398, 402, 402, 407, 407, 410, 451], "ζ = 1/4*": [61, 61, 103, 106, 116, 160, 161, 168, 178, 181, 190, 193, 194, 204, 207, 223, 226, 228, 229, 233, 242, 246, 249, 254, 257, 270, 272, 279, 298, 308, 313, 319, 345, 345, 346, 347, 350, 369, 373, 377, 377, 386, 395, 409, 410, 420, 424, 445], "ζ = 1/2": [100, 102, 107, 135, 136, 140, 158, 162, 169, 175, 176, 188, 189, 201, 222, 224, 225, 225, 226, 229, 231, 244, 245, 254, 266, 269, 271, 284, 300, 305, 314, 326, 334, 345, 346, 350, 352, 361, 364, 374, 376, 387, 390, 411, 413, 425, 436, 436]}, "(ζ, ζ, 0)": {"ζ = 0": [0, 0, 0, 104, 104, 170, 170, 179, 179, 182, 192, 204, 208, 208, 214, 214, 226, 231, 231, 235, 238, 253, 253, 253, 256, 256, 275, 275, 292, 310, 310, 313, 343, 345, 348, 348, 355, 380, 380, 381, 381, 398, 402, 402, 407, 407, 410, 451], "ζ = 1/3*": [110, 121, 121, 125, 125, 131, 147, 147, 175, 179, 179, 188, 209, 215, 215, 223, 227, 227, 229, 229, 237, 237, 243, 246, 255, 255, 282, 286, 300, 308, 308, 338, 338, 342, 342, 343, 352, 354, 367, 367, 386, 386, 400, 407, 407, 427, 437, 437], "ζ = 1/2": [100, 102, 107, 135, 136, 140, 158, 162, 169, 175, 176, 188, 189, 201, 222, 224, 225, 225, 226, 229, 231, 244, 245, 254, 266, 269, 271, 284, 300, 305, 314, 326, 334, 345, 346, 350, 352, 361, 364, 374, 376, 387, 390, 411, 413, 425, 436, 436]}, "(0, 0, ζ)": {"ζ = 0": [0, 0, 0, 104, 104, 170, 170, 179, 179, 182, 192, 204, 208, 208, 214, 214, 226, 231, 231, 235, 238, 253, 253, 253, 256, 256, 275, 275, 292, 310, 310, 313, 343, 345, 348, 348, 355, 380, 380, 381, 381, 398, 402, 402, 407, 407, 410, 451], "ζ = 1/4*": [80, 80, 120, 134, 134, 164, 164, 180, 185, 185, 193, 200, 211, 211, 212, 212, 221, 222, 226, 226, 233, 237, 237, 258, 258, 264, 279, 279, 284, 302, 302, 306, 334, 335, 335, 335, 347, 376, 382, 382, 383, 383, 404, 404, 407, 407, 417, 441], "ζ = 1/2": [141, 141, 141, 141, 186, 186, 186, 186, 186, 186, 189, 189, 199, 199, 199, 199, 220, 220, 220, 220, 222, 222, 247, 247, 269, 269, 269, 269, 291, 291, 305, 305, 311, 311, 311, 311, 354, 354, 384, 384, 384, 384, 406, 406, 406, 406, 428, 428]}}, "density_of_states": {"bin_width_cm-1": 25, "percent_of_modes": [0, 0, 0, 1, 3, 5, 7, 11, 12, 11, 7, 5, 8, 6, 7, 7, 9, 3, 0]}, "mean_frequency_cm-1": 269, "mean_frequency_by_element_cm-1": {"Ti": 240, "Si": 316}, "debye_temperature_of_the_mean_frequency_K": 515, "widest_gap_cm-1": 0, "zero_point_energy_meV_per_atom": 49.9, "vibrational_free_energy_meV_per_atom": {"50 K": 50, "100 K": 49, "200 K": 39, "298 K": 21, "600 K": -76, "1000 K": -261}, "vibrational_entropy_J_per_K_mol_atoms": {"50 K": 0.6, "100 K": 4.3, "200 K": 14.0, "298 K": 22.0, "600 K": 38.0, "1000 K": 50.5}, "isochoric_heat_capacity_J_per_K_mol_atoms": {"50 K": 2.1, "100 K": 9.3, "200 K": 18.3, "298 K": 21.5, "600 K": 24.0, "1000 K": 24.6}, "isochoric_specific_heat_at_298_K_J_per_g_K": 0.532, "mean_on_site_force_constant_N_per_m": {"Ti": 180, "Si": 179}, "rms_displacement_along_one_axis_at_298_K_Å": {"Ti": 0.064, "Si": 0.069}, "rms_displacement_along_one_axis_at_0_K_Å": {"Ti": 0.041, "Si": 0.047}, "rms_displacement_by_axis_at_298_K_Å": {"Ti": {"c": 0.066, "perpendicular to c": 0.063}, "Si": {"c": 0.08, "perpendicular to c": 0.062}}}, "measured": ["Measured: Debye temperature 506 K.", "Measured: heat capacity 187 J/(mol K), or 23.4 J/(K·mol of atoms) (298.15 K).", "Measured: heat capacity 23.4 J/(K·mol of atoms) (298.15 K).", "Measured: heat capacity 187 J/(mol K) (298.15 K).", "Measured: standard entropy 27.248 J/(K·mol of atoms) (298 K).", "Measured: standard entropy 217.99 J/(mol K), or 27.248 J/(K·mol of atoms) (298 K).", "Measured: standard entropy 217.99 J/(mol K) (298 K)."], "ground_state": {"method": "r²SCAN", "program": "dft", "energy_above_hull_meV_per_atom": 0, "magnetic_order": "none"}, "notes_on_the_results": {"notes": ["The zone's boundary is listed only where a wave doubles the cell. The softest mode there has 73% of its kinetic energy on Ti and 27% on Si, and moves the atoms mostly along c.", "The spectrum has no gap wider than 6 cm⁻¹."]}, "run_times": {"this_property": ["r²SCAN single point (16 atoms, 288 k-points): 10 s on 4 vCPUs (AMD EPYC).", "r²SCAN single point, 24 runs: from 44 s (16 atoms, 288 k-points) to 2.5 min (32 atoms, 144 k-points) on 16 vCPUs, summing to 36 min.", "phonopy, phonon spectrum and thermal properties from given force constants (16 atoms): 2 s on 4 vCPUs (Intel Xeon).", "phonopy, phonon density of states from given force constants (16 atoms): 1 s on 4 vCPUs (Intel Xeon).", "phonopy, phonon dispersion from given force constants (16 atoms): 1 s on 4 vCPUs (Intel Xeon).", "Together these used 9.5 vCPU-hours."]}}